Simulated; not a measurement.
{"formula": "FeNiSi", "space_group": "Pnma", "property": "magnetic moments under pressure", "method": {"name": "r²SCAN, from cells of slightly less and more volume with the shape and atoms relaxed, at 0 K", "program": "dft", "known_error": "In our tests of r²SCAN on three strongly magnetic metals, the net moment's fall with pressure was within 12% of the measured one in two of them, but three times too small in YFe₂, and in 29 crystals whose d ln m/d ln V was 1 or more, another meta-GGA found no magnetic order in half, and typically differed by a factor of two in the rest."}, "notes": ["The remaining notes are on the crystal's structure and ground state.", "r²SCAN puts the magnetic metals Cr, Fe and Co too low in energy beside many of their compounds, so one that has been made can seem unstable, most of all where that element is among its competing phases.", "r²SCAN can give a metal moments that are too large, or that the real one lacks, and can choose the wrong order."], "values": {"log_moment_slope_with_log_volume": 1.21, "hydrostatic_bulk_modulus_GPa": 167}, "structure": {"cell": {"a": 5.581, "b": 3.563, "c": 6.871}, "sites": [["Fe", "4c", 0.0391, 0.25, 0.1825], ["Ni", "4c", 0.1448, 0.25, 0.5588], ["Si", "4c", 0.2448, 0.25, 0.8759]], "relaxed_in": "r²SCAN", "starting_structure": "a calculated one from the Materials Project"}, "ground_state": {"method": "r²SCAN", "program": "dft", "energy_above_hull_meV_per_atom": 32, "magnetic_order": "antiferromagnetic"}, "notes_on_the_results": {"notes": ["With 2% less and more volume (steps of 0.02 in ln V), and the shape and atoms relaxed, in the same magnetic order, the pressure changes by +3.48 and −3.20 GPa, which is a bulk modulus of 167 GPa. Each 1% of volume changes a by 0.56%, b by 0.20% and c by 0.23%.", "The integral of the spin density's size, which is 0.91 μB per atom, changes by −2.45% when squeezed and by +2.40% when stretched, so d ln m/d ln V is 1.21.", "The remaining notes are on the crystal's structure and ground state.", "Against the structure on which the magnetic orders were first compared, the lowest one's relaxation shifts atoms by up to 0.05 Å."]}, "run_times": {"this_property": ["r²SCAN relaxation in a fixed cell, 6 runs (12 atoms, 660 k-points, spin-polarised): from 33 s (1 step) to 62 s (4 steps) on 16 vCPUs (AMD EPYC), summing to 5.0 min."]}}